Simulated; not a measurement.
{"formula": "Li2C2O2N8·4H2O", "space_group": "P-1", "property": "band gap", "method": {"name": "HSE06, without phonons or spin–orbit coupling, but for the values that name the coupling", "program": "dft", "known_error": "In our tests on crystals other than halides to which it gave 4 to 6 eV, HSE06 missed 14 measured band gaps by 0.4 eV on average, nearly always too narrow, and 28 edges of absorption by as much, either way."}, "notes": ["HSE06's band edges were sought on its k-mesh, at points where the ground state's bands lie at or near their edges, and where its own levels pointed to a narrower gap. So a place that symmetry doesn't fix is usually taken from those bands, and is only rough.", "Coordinates of k are in the reciprocal axes of the conventional cell."], "structure": {"cell": {"a": 5.161, "b": 6.332, "c": 8.255, "alpha": 106.91, "beta": 99.26, "gamma": 112.18}, "sites": [["Li", "2i", 0.1594, 0.3595, 0.4065], ["C", "2i", 0.0713, 0.924, 0.0037], ["O", "2i", 0.1892, 0.7273, 0.4972], ["O", "2i", 0.2227, 0.0335, 0.3181], ["O", "2i", 0.4361, 0.4491, 0.6596], ["N", "2i", 0.1057, 0.7719, 0.8684], ["N", "2i", 0.2036, 0.9164, 0.1554], ["N", "2i", 0.261, 0.6769, 0.9403], ["N", "2i", 0.3237, 0.762, 0.1136], ["H", "2i", 0.1728, 0.8263, 0.4278], ["H", "2i", 0.377, 0.527, 0.7583], ["H", "2i", 0.3956, 0.8159, 0.571], ["H", "2i", 0.4996, 0.6557, 0.297]], "relaxed_in": "r²SCAN+rVV10", "starting_structure": "a calculated one from the Materials Cloud three-dimensional crystals database, as copied in the data set Massive Atomic Diversity"}, "values": {"band_gap_eV": 4.43, "gap_type": "indirect", "valence_top_at": "Γ", "conduction_bottom_at": "zone-boundary point k = (0.5, 0, −0.5)", "least_direct_gap_eV": 4.68, "least_direct_gap_at": "near k = (−0.32, 0.02, 0.31)", "band_gap_with_spin_orbit_eV": 4.43}, "ground_state": {"method": "r²SCAN+rVV10", "program": "dft", "energy_above_hull_meV_per_atom": 313, "band_gap_eV": 3.49, "magnetic_order": "none"}, "notes_on_the_results": {"notes": ["Spin–orbit coupling doesn't change the gap in r²SCAN on this structure, and so is taken not to change HSE06's."]}, "run_times": {"this_property": ["HSE06 single point with band energies (26 atoms, 24 k-points, bands at 5 k-points): 9 s on 16 vCPUs (AMD EPYC).", "r²SCAN single point, 2 runs (26 atoms): 5 s (60 k-points) and 6 s (168 k-points) on 16 vCPUs (AMD EPYC).", "r²SCAN single point with band energies, 3 runs (26 atoms, 60 k-points): from 7 s (bands at 29 k-points) to 10 s (bands at 190 k-points) on 16 vCPUs (AMD EPYC), summing to 25 s.", "r²SCAN+SOC single point with band energies (26 atoms, 60 k-points, with a search for the band edges over many further k-points): 9 s on 16 vCPUs (AMD EPYC).", "Together these used 14 vCPU-minutes.", "Of these, the runs added for a study of the band edges with spin–orbit coupling (methods run: r²SCAN, r²SCAN+SOC) used 12 vCPU-minutes.", "A calculation may also rest on runs that weren't added for it."]}}